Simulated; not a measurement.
{"formula": "PdIn", "space_group": "Pm-3m", "property": "sound speeds, the Debye temperature, and rough estimates of the thermal conductivity", "method": {"name": "Christoffel's equation for sound, starting from the crystal as relaxed in vdW-DF3-opt2", "program": "VASP 6.6.1", "run_in": "vdW-DF3-opt2", "by_quantity": ["Debye temperature, longitudinal speed of sound, transverse speed of sound: vdW-DF3-opt2, from the elastic constants"], "in_general": "The elastic constants, from strained cells in the ground state's own method, give the speeds and the Debye temperature. Cahill's model gives the conductivity of a glass, and Slack's formula a rough one for the crystal, with no scattering calculated and the anharmonicity guessed from Poisson's ratio. In our test on 51 measured crystals, with r²SCAN's elastic constants, Slack's was typically off by a factor of 2.6, either way. The ground state's own program gives the stresses. Our own scripts fit the elastic constants to them, and apply the published formulas."}, "structure": {"cell": {"a": 3.273}, "sites": [["Pd", "1a", 0, 0, 0], ["In", "1b", 0.5, 0.5, 0.5]], "relaxed_in": "vdW-DF3-opt2", "starting_structure": "a calculated one from the Materials Project"}, "values": {"longitudinal_sound_speed_of_a_polycrystal_in_km/s": 3.93, "shear_sound_speed_of_a_polycrystal_in_km/s": 1.68, "Debye_mean_of_the_sound_speeds_in_km/s": 1.87, "highest_sound_speed_in_any_direction_in_km/s": 4.21, "lowest_sound_speed_in_any_direction_in_km/s": 1.18, "acoustic_impedance_of_a_polycrystal_in_MRayl": 41.2, "Debye_temperature_from_the_elastic_constants_in_K": 214, "least_lattice_thermal_conductivity_at_300_K_by_Cahill's_model_in_W/(m_K)": 0.57, "lattice_thermal_conductivity_at_300_K_by_Slack's_formula_in_W/(m_K)": null}, "notes_on_the_results": {"notes": ["Sound, from the elastic constants by VASP's vdW-DF3-opt2: in a polycrystal 3.93 km/s lengthwise and 1.68 in shear, from a bulk modulus of 123 GPa, a shear modulus of 29.6 GPa and a density of 10.48 g/cm³. Its acoustic impedance is 41.2 MRayl.", "The three waves' speeds in km/s are 3.68, 2.12 and 2.12 along a. Over all directions they range from 1.18 to 4.21.", "Debye temperature: 214 K, from a mean speed of 1.87 km/s, which is over the single crystal's directions and weights the slowest waves most.", "Cahill's model gives 0.57 W/(m K) at 300 K for the conductivity that its lattice would have as a glass, which is roughly the least that it could have.", "In vdW-DF3-opt2 it is a metal, whose electrons carry and scatter heat, so Slack's estimate is left out."]}, "run_times": {"this_calculation": ["The learned potential PET-OMat, finite-difference Hessian to precondition DFT's relaxation, 2 runs (2 atoms): 1 s each on 4 vCPUs (Intel Xeon).", "VASP, vdW-DF3-opt2 relaxation in a fixed cell for the elastic constants, 2 runs (2 atoms, 25×25×25 k-mesh, 1 step): 3.0 to 4.5 min each on 16 vCPUs (AMD EPYC).", "Together these used 2.0 vCPU-hours."]}}